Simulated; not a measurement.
{"formula": "C10H14Cl4N4Zn", "space_group": "C2/c", "property": "band gap", "method": {"name": "HSE06, without phonons or spin–orbit coupling, but for the values that name the coupling", "program": "dft", "known_error": ""}, "notes": ["HSE06's band edges were sought on its k-mesh, at points where the ground state's bands lie at or near their edges, and where its own levels pointed to a narrower gap. So a place that symmetry doesn't fix is usually taken from those bands, and is only rough.", "Coordinates of k are in the reciprocal axes of the conventional cell."], "values": {"band_gap_eV": 4.0, "gap_type": "indirect", "valence_top_at": "Γ", "conduction_bottom_at": "zone-boundary point k = (0, 1, 0)", "least_direct_gap_eV": 4.1, "least_direct_gap_at": "near k = (0.02, 0.35, −0.01)", "band_gap_with_spin_orbit_eV": 4.0}, "structure": {"cell": {"a": 7.987, "b": 14.223, "c": 13.291, "beta": 95.98}, "sites": [["Zn", "4e", 0, 0.0411, 0.25], ["C", "8f", 0.0093, 0.2735, 0.475], ["C", "8f", 0.0125, 0.3299, 0.3915], ["C", "8f", 0.0785, 0.4147, 0.1171], ["C", "8f", 0.0854, 0.3012, 0.9463], ["C", "8f", 0.1672, 0.4404, 0.0393], ["N", "8f", 0.0997, 0.2495, 0.8644], ["N", "8f", 0.1682, 0.3847, 0.9567], ["H", "8f", 0.038, 0.187, 0.8569], ["H", "8f", 0.0781, 0.2079, 0.4822], ["H", "8f", 0.087, 0.3076, 0.3322], ["H", "8f", 0.0804, 0.4601, 0.1824], ["H", "8f", 0.1617, 0.2745, 0.807], ["H", "8f", 0.2342, 0.4084, 0.8999], ["H", "8f", 0.2399, 0.5044, 0.0377], ["Cl", "8f", 0.1021, 0.0511, 0.6312], ["Cl", "8f", 0.223, 0.1325, 0.3053]], "relaxed_in": "r²SCAN+rVV10", "starting_structure": "a measured one from the Crystallography Open Database"}, "ground_state": {"method": "r²SCAN+rVV10", "program": "dft", "energy_above_hull_meV_per_atom": 166, "band_gap_eV": 3.21, "magnetic_order": "none"}, "notes_on_the_results": {"notes": ["Spin–orbit coupling doesn't change the gap in r²SCAN on this structure, and so is taken not to change HSE06's.", "The remaining notes are on the crystal's structure and ground state.", "Its volume ends 9% smaller than in the measured structure from which it began. The calculation leaves out thermal and zero-point expansion."]}, "run_times": {"this_property": ["HSE06 single point with band energies (66 atoms, 12 k-points, bands at 4 k-points): 58 s on 32 vCPUs (Intel Xeon).", "r²SCAN single point, 2 runs (66 atoms): 9 s (18 k-points) and 25 s (60 k-points) on 16 vCPUs (Intel Xeon).", "r²SCAN single point with band energies, 3 runs (66 atoms, 18 k-points): from 12 s (bands at 26 k-points) to 38 s (bands at 63 k-points) on 16 vCPUs, summing to 69 s.", "r²SCAN+SOC single point with band energies (66 atoms, 18 k-points, with a search for the band edges over many further k-points): 21 s on 16 vCPUs (Intel Xeon).", "Together these used 64 vCPU-minutes.", "Of these, the runs added for a study of the band edges with spin–orbit coupling (methods run: r²SCAN, r²SCAN+SOC) used 33 vCPU-minutes.", "A calculation may also rest on runs that weren't added for it."]}}